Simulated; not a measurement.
{"formula": "MgHfN2", "space_group": "I4_1/amd", "property": "effective masses", "method": {"name": "r²SCAN without spin–orbit coupling or phonons, as the bare bands' conductivity masses, averaged over each edge's carriers at 300 K", "program": "The DFT code and BoltzTraP2 26.3.1", "known_error": "In our tests against HSE06 with spin–orbit coupling, r²SCAN's mean masses were 8% off for the electrons of 12 semiconductors and 13% off for the holes of nine, which were mostly too light."}, "notes": ["A carrier's mass is the harmonic mean over directions.", "The distance to the next band is the least at one k-point, among the states within 0.1 eV of the edge.", "Spin–orbit coupling splits a degenerate valence top, and can make the holes' density-of-states mass lighter.", "The remaining notes are on the crystal's structure and ground state.", "The gap in r²SCAN is typically 20 to 30% too narrow, by our tests."], "structure": {"origin_choice": 2, "cell": {"a": 4.418, "c": 9.143}, "sites": [["Mg", "4a", 0, 0.75, 0.125], ["Hf", "4b", 0, 0.25, 0.375], ["N", "8e", 0, 0.25, 0.1353]], "relaxed_in": "r²SCAN", "starting_structure": "a calculated one from the Open Quantum Materials Database"}, "values": {"electron_mass_mₑ": 0.28, "electron_masses_by_direction_mₑ": {"in the ab plane": 0.2, "along c": 1.4}, "electron_density_of_states_mass_mₑ": 0.38, "effective_density_of_conduction_states_at_300_K_per_cm3": 5.8e+18, "conduction_bottom_at": "Γ", "distance_to_the_next_conduction_band_eV": 2.04, "hole_mass_mₑ": 0.64, "hole_masses_by_direction_mₑ": {"in the ab plane": 0.6, "along c": 0.72}, "hole_density_of_states_mass_mₑ": 1.4, "effective_density_of_valence_states_at_300_K_per_cm3": 4e+19, "valence_top_at": "Γ", "distance_to_the_next_valence_band_eV": 0.0}, "ground_state": {"method": "r²SCAN", "program": "dft", "energy_above_hull_meV_per_atom": 0, "magnetic_order": "none"}, "notes_on_the_results": {"notes": ["Three bands meet at the valence top."]}, "run_times": {"this_property": ["r²SCAN single point with band energies, 6 runs (8 atoms, 5×5×5 k-mesh): from 5 s (bands at 66 k-points) to 14 s (bands at 320 k-points) on 4 vCPUs (AMD EPYC), summing to 53 s.", "BoltzTraP2, band interpolation and Boltzmann transport (8 atoms, 4 bands, 504 irreducible k-points): 24 s on 4 vCPUs (Intel Xeon).", "Together these used 5.1 vCPU-minutes."]}}